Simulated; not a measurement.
{"formula": "CaCo2GeN", "space_group": "Cmcm", "property": "relaxed structure and formation energy", "method": {"name": "r²SCAN", "program": "dft", "known_error": "On magnetic metals in our tests, it missed measured formation enthalpies by 0.08 eV per atom and volumes by 2% on average. Its competing phases and elements may have used any of our builds. Put on one zero, their energies agreed within 0.13 meV per atom in nine of ten, but about one magnetic run in fifty ended in another state."}, "notes": ["A learned potential took the relaxation's first steps, and DFT finished it. No distortion of lower symmetry was looked for, except any that an order of spins or orbitals brings, so the crystal may be unstable against one.", "The hull is built from a list of measured and predicted phases of these elements, in the same method. Most of those were relaxed by a learned potential and then loosely by DFT, which in a few left the potential's cell as it was.", "In our tests the cohesive energies of 22 transition metals missed by 0.4 eV per atom on average, and a compound carries its elements' errors in proportion.", "The states at the Fermi level are averaged over about 0.1 eV.", "Our list of phases has no other structure of this formula, so none was compared.", "r²SCAN can give a metal moments that are too large, or that the real one lacks, and can choose the wrong order."], "structure": {"cell": {"a": 3.701, "b": 10.757, "c": 6.786}, "sites": [["Ca", "4c", 0, 0.4541, 0.25], ["Co", "8f", 0, 0.1582, 0.0548], ["Ge", "4c", 0, 0.7304, 0.25], ["N", "4a", 0, 0, 0]], "relaxed_in": "r²SCAN", "before_relaxation": {"source": "a calculated one from the Alexandria database", "space_group": "Cmcm", "cell": {"a": 3.728, "b": 10.773, "c": 6.811}, "sites": [["Ca", "4c", 0, 0.4541, 0.25], ["Co", "8f", 0, 0.1572, 0.0547], ["Ge", "4c", 0, 0.73, 0.25], ["N", "4a", 0, 0, 0]]}}, "values": {"formation_energy_eV_per_atom": -0.507, "energy_above_hull_meV_per_atom": 0, "cohesive_energy_eV_per_atom": 4.55, "band_gap_eV": 0.0, "states_at_fermi_level_per_eV_per_atom": 0.32, "unenhanced_sommerfeld_coefficient_mJ_per_K2_per_mol_of_atoms": 0.76, "density_g_per_cm3": 6.01, "volume_Å3_per_atom": 13.51, "magnetic_order": "antiferromagnetic", "kind_of_order_is_decided_in_this_method": true, "net_moment_μB_per_formula_unit": 0.0, "dimensions_of_bonding": 3, "is_polar": false, "nearest_neighbours_Å": {"Co–N": 1.74, "Co–Ge": 2.39, "Ca–N": 2.56}, "neighbours": {"Ca": "4 N at 2.56 Å, 3 Ge (1 at 2.97 and 2 at 3.04 Å) and 8 Co (4 at 3.03 and 4 at 3.16 Å)", "Co": "1 N at 1.74 Å, 3 Ge (1 at 2.39 and 2 at 2.40 Å), 3 Co (1 at 2.65 and 2 at 2.81 Å) and 4 Ca (2 at 3.03 and 2 at 3.16 Å)", "Ge": "6 Co (2 at 2.39 and 4 at 2.40 Å) and 3 Ca (1 at 2.97 and 2 at 3.04 Å)", "N": "2 Co at 1.74 Å (180° apart) and 4 Ca at 2.56 Å [NCo₂Ca₄ octahedron]"}, "shortest_distances_of_other_pairs_Å": {"Ca–Ca": 3.53, "Ge–Ge": 3.7}, "lowest_mixture_of_other_formulas": [{"formula": "Ca2GeN2", "space_group": "P4_2/mbc", "share_of_atoms": 0.5, "formation_energy_eV_per_atom": -0.97, "structure_is_from": "the Materials Project"}, {"formula": "Co", "share_of_atoms": 0.3}, {"formula": "CoGe", "space_group": "Pnma", "share_of_atoms": 0.2, "formation_energy_eV_per_atom": -0.104, "structure_is_by_analogy": true}], "energy_above_that_mixture_meV_per_atom": -1}, "notes_on_the_results": {"notes": ["Through its 4 N, Ca shares edges with 4 Ca, and corners with 4 Ca (Ca–N–Ca 180°). That count leaves out Co and Ge.", "The formation energy is relative to fcc Ca, ferromagnetic fcc Co (lower in r²SCAN than its usual form), diamond Ge and N₂ molecules.", "The relaxed crystal is itself among the listed phases, one from Alexandria."]}, "run_times": {"relaxation_and_ground_state": ["The learned potential PET-OMat, first guess at the structure, which DFT may not use (10 atoms): 14 s on 4 vCPUs (AMD EPYC).", "r²SCAN single point, 8 runs (10 atoms): from 12 s (72 k-points, spin-polarised) to 65 s (384 k-points, spin-polarised, light settings) on 4 vCPUs (AMD EPYC), summing to 4.1 min.", "r²SCAN single point, 13 runs (spin-polarised): from 13 s (10 atoms, 384 k-points, light settings) to 65 s (20 atoms, 400 k-points) on 16 vCPUs (AMD EPYC), summing to 5.8 min.", "r²SCAN relaxation, 5 runs: from 10 s (10 atoms, 300 k-points, 5 steps) to 35 s (20 atoms, 150 k-points, spin-polarised, 6 steps) on 16 vCPUs (AMD EPYC), summing to 2.0 min.", "r²SCAN single point with band energies (20 atoms, 400 k-points, bands at 167 k-points, spin-polarised): 1.7 min on 16 vCPUs (AMD EPYC).", "Together these used 2.8 vCPU-hours."]}}